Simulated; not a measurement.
{"formula": "LaB6", "space_group": "Pm-3m", "property": "the elastic constants, and the bulk, shear and Young's moduli", "method": {"name": "small strains, starting from the crystal as relaxed in MS2", "program": "VASP 6.6.1", "run_in": "MS2", "as_run": ["VASP strained the relaxed crystal, in MS2."], "in_general": "The cell is strained slightly along each independent direction, its atoms are relaxed, and the elastic constants are read from the stresses, in the ground state's own method and magnetic order. The moduli are Hill's means for a dense polycrystal at 0 K. They say how a perfect crystal gives at first, and nothing of when it yields or breaks. Our DFT code, VASP or ABINIT gives the forces and stresses, and our own scripts fit the constants to them. Outside our DFT code they also relax the atoms, and they correct VASP's stress for its cutoff."}, "notes": ["VASP strained the relaxed crystal, in MS2."], "values": {"bulk_modulus_in_GPa": 184, "shear_modulus_in_GPa": 135, "Young's_modulus_in_GPa": 325}, "structure": {"cell": {"a": 4.133}, "sites": [["La", "1a", 0, 0, 0], ["B", "6f", 0.2, 0.5, 0.5]], "relaxed_in": "MS2", "starting_structure": "a measured one from the Crystallography Open Database"}, "notes_on_the_results": {"notes": ["Elastic constants in GPa (atoms relaxed under strains of about 2%): C₁₁ = 503, C₁₂ = 24.1, C₄₄ = 89.7.", "A polycrystal, by Hill's mean: bulk modulus 184 GPa, shear modulus 135 GPa, Young's modulus 325 GPa, Poisson's ratio 0.21."]}, "run_times": {"this_calculation": ["The learned potential PET-OMat, finite-difference Hessian to precondition DFT's relaxation, 2 runs (7 atoms): 11 s each on 4 vCPUs (AMD EPYC).", "VASP, MS2 relaxation in a fixed cell for the elastic constants, 2 runs (7 atoms, 16×16×16 k-mesh): 7.3 min (4 steps) and 7.7 min (3 steps) on 16 vCPUs (AMD EPYC).", "Together these used 4.0 vCPU-hours."]}}